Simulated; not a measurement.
{"formula": "Cs2HfMo3O12", "space_group": "C2/c", "property": "refractive index and optical absorption", "method": {"name": "r²SCAN by independent particles, moved to HSE06's gap, without excitons, local fields, phonons or spin–orbit coupling", "program": "dft", "known_error": "In our tests on 54 crystals with direct gaps over 1.2 eV, it missed the refractive index measured below the gap by 3% on average, while Abbe numbers were about a quarter too high, and absorption near the edge was often only half the measured."}, "notes": ["The onsets share the error of HSE06's gap. In our tests on 35 oxides of early transition metals to which it gave over 4 eV, HSE06's gap was always wider than the measured one, mostly an edge of absorption, by 1.0 eV on average.", "Coordinates of k are in the reciprocal axes of the conventional cell.", "The remaining notes are on the crystal's structure and ground state.", "In a wide-gap oxide of Ti, V, Nb, Ta, Mo or W, the gap in r²SCAN is typically 0 to 15% below the measured edge of absorption, by our tests."], "structure": {"cell": {"a": 19.428, "b": 6.985, "c": 10.799, "beta": 105.45}, "sites": [["Cs", "8f", 0.1665, 0.4666, 0.0649], ["Hf", "4a", 0, 0, 0], ["Mo", "4e", 0, 0.6129, 0.25], ["Mo", "8f", 0.1305, 0.096, 0.32], ["O", "8f", 0.0105, 0.2407, 0.8928], ["O", "8f", 0.0741, 0.4688, 0.2691], ["O", "8f", 0.0764, 0.1395, 0.4316], ["O", "8f", 0.0807, 0.0983, 0.1514], ["O", "8f", 0.1657, 0.1305, 0.8534], ["O", "8f", 0.2032, 0.2476, 0.3469]], "relaxed_in": "r²SCAN", "starting_structure": "a measured one from the Crystallography Open Database"}, "values": {"refractive_index_at_long_wavelengths": 1.84, "electronic_permittivity": 3.37, "refractive_index_at_589_nm": 1.88, "refractive_index_at_589_nm_by_polarisation": {"along c": 1.84, "along b": 1.88, "perpendicular to the bc plane": 1.9}, "birefringence_at_long_wavelengths": 0.057, "birefringence_at_589_nm": 0.061, "abbe_number": 30, "onset_of_direct_absorption_at_1_per_μm_eV": 5.37, "onset_above_band_gap_eV": 0.09, "onset_of_direct_absorption_at_10_per_μm_eV": 5.49, "direct_absorption_at_589_nm_per_μm": 0, "efficiency_of_an_ideal_solar_cell_0.5_μm_thick_by_direct_absorption_percent": 0.0}, "ground_state": {"method": "r²SCAN", "program": "dft", "energy_above_hull_meV_per_atom": 0, "magnetic_order": "none"}, "notes_on_the_results": {"notes": ["Every transition is moved up by 1.05 eV, which makes the least direct gap 5.31 eV, as in HSE06. The band gap in HSE06 is 5.28 eV, and without phonons nothing is absorbed between the two.", "The transition across r²SCAN's least direct gap, at the zone-boundary point k = (1, 0, 0), is forbidden or nearly so: its Kane energy 2|p|²/m is under 0.01 eV. The first transition at that point whose mean Kane energy is 1 eV or more lies 0.60 eV higher.", "The polarisations' onsets lie close together: their spread, from where one reaches 1 per μm to where all do, is 0.08 eV.", "Up to 12 eV, the mean ε₂, smoothed by 0.1 eV, has peaks of 6.2 at 6.2 eV and 3.8 at 9.4 eV.", "The remaining notes are on the crystal's structure and ground state.", "The crystal's relaxation began in space group Cc with 36 atoms in the primitive cell, and ended within 0.03 Å of the higher symmetry of space group C2/c."]}, "run_times": {"this_property": ["HSE06 single point with band energies (36 atoms, 9 k-points, bands at 5 k-points): 63 s on 16 vCPUs (AMD EPYC).", "r²SCAN single point with independent-particle optics (36 atoms, 30 k-points, 334 bands, k·p interpolation between the k-points): 87 s on 16 vCPUs (AMD EPYC).", "r²SCAN single point with independent-particle optics (36 atoms, 30 k-points, 1 k-point for the optics, 112 empty bands): 40 s on 16 vCPUs (AMD EPYC).", "Together these used 51 vCPU-minutes."]}}